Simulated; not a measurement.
{"formula": "C13H9N5O2", "space_group": "P-1", "property": "refractive index and optical absorption", "method": {"name": "r²SCAN+rVV10 by independent particles, moved to HSE06's gap, without excitons, local fields, phonons or spin–orbit coupling", "program": "dft", "known_error": "In our tests on three crystals of molecules or rare-gas atoms the refractive index was 6 to 9% too high, partly because their relaxed cells are denser than the measured ones."}, "notes": ["Local fields, which are strong in a molecule or a molecular ion, would lower the index most along its bonds, and can halve the birefringence, though they hardly changed a carbonate's.", "The onsets rest on HSE06's gap, which is too narrow in such crystals, and leave out excitons, which lower a real edge and so take back much of that error, or reverse it. In our two tests, that gap lay 0.3 and 0.4 eV above the measured edge of absorption.", "The remaining notes are on the crystal's structure and ground state.", "In a crystal of molecules, the gap in r²SCAN+rVV10 was typically 35 to 45% narrower than by G₀W₀ in our tests."], "values": {"refractive_index_at_long_wavelengths": 1.92, "electronic_permittivity": 3.68, "refractive_index_at_589_nm": 2.02, "refractive_index_at_589_nm_by_polarisation": {"perpendicular to the ac plane": 1.54, "at 26° from a": 2.05, "at 25° from c": 2.39}, "birefringence_at_long_wavelengths": 0.672, "birefringence_at_589_nm": 0.845, "abbe_number": 9.0, "onset_of_direct_absorption_at_1_per_μm_eV": 3.0, "onset_above_band_gap_eV": 0.06, "onset_of_direct_absorption_at_10_per_μm_eV": 3.12, "direct_absorption_at_589_nm_per_μm": 0, "efficiency_of_an_ideal_solar_cell_0.5_μm_thick_by_direct_absorption_percent": 4.3}, "structure": {"cell": {"a": 6.396, "b": 6.308, "c": 13.974, "alpha": 96.93, "beta": 91.27, "gamma": 98.9}, "sites": [["C", "2i", 0.0169, 0.2052, 0.4154], ["C", "2i", 0.0282, 0.2412, 0.2474], ["C", "2i", 0.1246, 0.1959, 0.3306], ["C", "2i", 0.173, 0.7019, 0.7537], ["C", "2i", 0.1853, 0.7387, 0.5849], ["C", "2i", 0.2245, 0.7287, 0.4074], ["C", "2i", 0.235, 0.724, 0.1055], ["C", "2i", 0.2797, 0.6897, 0.6688], ["C", "2i", 0.3872, 0.223, 0.8928], ["C", "2i", 0.388, 0.2259, 0.7937], ["C", "2i", 0.4036, 0.7458, 0.354], ["C", "2i", 0.4173, 0.7477, 0.2502], ["C", "2i", 0.4208, 0.7508, 0.0554], ["H", "2i", 0.0913, 0.1689, 0.4805], ["H", "2i", 0.059, 0.7099, 0.3864], ["H", "2i", 0.0826, 0.702, 0.067], ["H", "2i", 0.2436, 0.6653, 0.8195], ["H", "2i", 0.2401, 0.1993, 0.93], ["H", "2i", 0.2801, 0.1499, 0.3292], ["H", "2i", 0.2417, 0.2071, 0.7506], ["H", "2i", 0.4341, 0.6412, 0.6674], ["H", "2i", 0.4161, 0.7529, 0.9781], ["O", "2i", 0.0403, 0.2155, 0.0822], ["O", "2i", 0.3351, 0.2351, 0.1649], ["N", "2i", 0.1428, 0.2298, 0.1587], ["N", "2i", 0.2306, 0.7237, 0.2007], ["N", "2i", 0.2978, 0.7354, 0.4993], ["N", "2i", 0.4247, 0.2377, 0.5839], ["N", "2i", 0.4877, 0.2441, 0.4966]], "relaxed_in": "r²SCAN+rVV10", "starting_structure": "a measured one from the Crystallography Open Database"}, "ground_state": {"method": "r²SCAN+rVV10", "program": "dft", "energy_above_hull_meV_per_atom": 373, "magnetic_order": "none"}, "notes_on_the_results": {"notes": ["Every transition is moved up by 0.74 eV, which makes the least direct gap 3.00 eV, as in HSE06. The band gap in HSE06 is 2.94 eV, and without phonons nothing is absorbed between the two.", "The transition across r²SCAN+rVV10's least direct gap, at Γ, is weak: its Kane energy 2|p|²/m is 0.52 eV, as a mean over polarisations. The first transition at that point whose mean Kane energy is 1 eV or more lies 1.34 eV higher.", "Some polarisation reaches 1 per μm at 3.00 eV, and at 3.10 eV all of them do, a spread of 0.10 eV. The first polarisation lies at 34° from a and the last at 5° from b, 88° apart.", "Up to 10 eV, the mean ε₂, smoothed by 0.1 eV, has 6 peaks, of which the lowest in energy and the most prominent are 2.4 at 3.2 eV, 3.8 at 4.6 eV, 4.4 at 5.4 eV and 3.7 at 6.1 eV.", "Sunlight (AM1.5G) offers 2.2 mA/cm² above the band gap of 2.94 eV, of which a film 500 nm thick on a mirror, with no reflection at its front, absorbs 1.8 by direct transitions. With only the radiative loss of a perfect absorber with that gap, a film's efficiency would be 4.3%.", "The remaining notes are on the crystal's structure and ground state.", "Its volume ends 6% smaller than in the measured structure from which it began. The calculation leaves out thermal and zero-point expansion."]}, "run_times": {"this_property": ["HSE06 single point with band energies (58 atoms, 18 k-points, bands at 7 k-points): 31 s on 32 vCPUs (Intel Xeon).", "r²SCAN+rVV10 single point with independent-particle optics (58 atoms, 32 k-points, 16-point k-mesh for the optics, 235 bands, k·p interpolation between the k-points): 59 s on 16 vCPUs (Intel Xeon).", "r²SCAN+rVV10 single point with independent-particle optics (58 atoms, 32 k-points, 1 k-point for the optics, 75 empty bands): 50 s on 16 vCPUs (Intel Xeon).", "Together these used 46 vCPU-minutes."]}}